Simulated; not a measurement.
{"formula": "Ag4Zn8Al", "space_group": "Pmm2", "property": "Bader charges", "method": {"name": "r²SCAN, with Bader's analysis of the density", "program": "our DFT code", "known_error": "In our tests on over 100 crystals, our DFT code's and VASP's mean charges of an element differed by 0.01 e in the median, and by about 0.3 e at most, in perchlorates, where our DFT code's match a calculation with all the electrons."}, "notes": ["Sites are numbered by element in the order of the structure's list, and are given only where an element's atoms differ by 0.05 e or more.", "A Bader charge is not an oxidation state: in a salt it's usually smaller, and in an alloy it also counts how the atoms share the space.", "Our own script averages the atoms' charges, and gives any maximum of the density on a bond between two like atoms of a non-metal or metalloid to those atoms.", "Electrons between the atoms, as in an electride, count as an atom's unless the density has a maximum there."], "structure": {"cell": {"a": 2.775, "b": 4.33, "c": 17.035}, "sites": [["Ag", "1a", 0, 0, 0], ["Ag", "1b", 0, 0.5, 0.1961], ["Ag", "1c", 0.5, 0, 0.4367], ["Ag", "1d", 0.5, 0.5, 0.6497], ["Zn", "1a", 0, 0, 0.2939], ["Zn", "1a", 0, 0, 0.5753], ["Zn", "1b", 0, 0.5, 0.4888], ["Zn", "1b", 0, 0.5, 0.8995], ["Zn", "1c", 0.5, 0, 0.1458], ["Zn", "1c", 0.5, 0, 0.8567], ["Zn", "1d", 0.5, 0.5, 0.0517], ["Zn", "1d", 0.5, 0.5, 0.3388], ["Al", "1a", 0, 0, 0.7268]], "relaxed_in": "r²SCAN", "starting_structure": "a calculated one from the Alexandria database"}, "values": {"mean_charges_e": {"Ag": -0.35, "Zn": 0.08, "Al": 0.79}, "charges_of_unlike_sites_e": {"Ag1": -0.3, "Ag2": -0.32, "Ag3": -0.32, "Ag4": -0.46, "Zn1": 0.12, "Zn2": -0.01, "Zn3": 0.18, "Zn4": 0.08, "Zn5": 0.2, "Zn6": -0.26, "Zn7": 0.18, "Zn8": 0.12}, "mean_basin_volumes_Å3": {"Ag": 18.2, "Zn": 14.6, "Al": 14.6}}, "ground_state": {"method": "r²SCAN", "program": "our DFT code", "energy_above_hull_meV_per_atom": 54, "magnetic_order": "none"}, "run_times": {"this_property": ["Our DFT code, r²SCAN single point with Bader charges (13 atoms, 416 k-points): 34 s on 16 vCPUs (Intel Xeon)."]}}